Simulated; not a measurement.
{"formula": "PuO2Cl2", "space_group": "Pnma", "property": "band gap", "method": {"name": "HSE06, without phonons or spin–orbit coupling", "program": "dft", "known_error": "We have no test on such magnets, and in our tests on four magnetic dioxides of actinides HSE06 missed the measured gap by 0.3 eV on average."}, "notes": ["Spin–orbit coupling, which is left out, splits a partly filled f shell, and may change this gap markedly.", "The remaining notes are on the crystal's structure and ground state.", "A partly filled 5f shell has several states in r²SCAN, and a calculation can end in one that is up to 0.1 eV per atom above the lowest, with another gap and another ranking of the magnetic orders.", "r²SCAN puts the filled 5f levels of plutonium too high and the empty ones too low, so the real gap may be much wider than r²SCAN's, as it was by 1.5 to 2 eV in our tests of three dioxides.", "r²SCAN can choose the wrong magnetic order, or give one to a crystal that really has none."], "caution": "The crystal's structure or ground state is in some doubt; see the notes after the results.", "values": {"band_gap_eV": 2.44, "gap_type": "direct", "valence_top_at": "Γ", "conduction_bottom_at": "Γ", "least_direct_gap_eV": 2.44, "band_gap_with_spin_orbit_eV": null}, "structure": {"cell": {"a": 5.814, "b": 8.433, "c": 8.815}, "sites": [["Pu", "4c", 0.0507, 0.25, 0.0643], ["Cl", "8d", 0.2007, 0.553, 0.1178], ["O", "4c", 0.2619, 0.25, 0.9291], ["O", "4c", 0.3385, 0.25, 0.2923]], "relaxed_in": "r²SCAN", "starting_structure": "a guess, made by putting other elements into another crystal's structure, and relaxing or resizing it with learned potentials"}, "ground_state": {"method": "r²SCAN", "program": "dft", "energy_above_hull_meV_per_atom": 0, "band_gap_eV": 1.36, "band_gap_with_spin_orbit_eV": 1.3, "magnetic_order": "ferromagnetic"}, "notes_on_the_results": {"notes": ["Both edges belong to the majority spin.", "HSE06 with spin–orbit coupling isn't set up here for magnets. The change that the coupling makes in r²SCAN would leave a gap of 2.37 eV, but what it does to this partly filled shell there needn't hold in HSE06.", "The remaining notes are on the crystal's structure and ground state.", "The ground state's moments on plutonium are the spins alone, without the orbital moments that spin–orbit coupling brings. The real moments on plutonium, and their order, may be quite different, or they may vanish."]}, "run_times": {"this_property": ["HSE06 single point with band energies, 2 runs (20 atoms, 16 k-points, bands at 1 k-point, spin-polarised): 6.1 to 9.0 min each on 16 vCPUs (Intel Xeon).", "PBEsol+U single point, 3 runs (20 atoms, 8 k-points, spin-polarised): 42 s to 2.3 min each on 4 vCPUs (Intel Xeon), summing to 4.1 min.", "PBEsol+U search for the lowest filling of the orbitals (20 atoms, 8 k-points, spin-polarised, light settings): 4.6 min on 4 vCPUs (Intel Xeon).", "Together these used 4.6 vCPU-hours."]}}